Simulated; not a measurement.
{"formula": "TlCaCl3", "space_group": "Cmcm", "property": "Bader charges", "method": {"name": "r²SCAN+rVV10, with Bader's analysis of the density", "program": "our DFT code", "known_error": "In our tests on over 100 crystals, our DFT code's and VASP's mean charges of an element differed by 0.01 e in the median, and by about 0.3 e at most, in perchlorates, where our DFT code's match a calculation with all the electrons."}, "notes": ["A Bader charge is not an oxidation state: in a salt it's usually smaller, and in an alloy it also counts how the atoms share the space.", "Our own script averages the atoms' charges, and gives any maximum of the density on a bond between two like atoms of a non-metal or metalloid to those atoms.", "The values leave out spin–orbit coupling.", "The remaining notes are on the crystal's structure and ground state.", "Without spin–orbit coupling, the gap in r²SCAN+rVV10 of a halide of Tl or Pb is typically about 10% too narrow.", "With spin–orbit coupling a gap in r²SCAN+rVV10 is usually too narrow, so it needn't be nearer the real one than the gap without."], "caution": "The crystal's structure or ground state is in some doubt; see the notes after the results.", "values": {"mean_charges_e": {"Tl": 0.76, "Ca": 1.59, "Cl": -0.78}, "mean_basin_volumes_Å3": {"Tl": 29.7, "Ca": 13.0, "Cl": 31.7}}, "structure": {"cell": {"a": 4.04, "b": 13.256, "c": 10.3}, "sites": [["Tl", "4c", 0, 0.2566, 0.25], ["Ca", "4a", 0, 0, 0], ["Cl", "4c", 0, 0.9382, 0.25], ["Cl", "8f", 0, 0.3652, 0.5457]], "relaxed_in": "r²SCAN+rVV10", "starting_structure": "a calculated one from the Materials Project"}, "ground_state": {"method": "r²SCAN+rVV10", "program": "our DFT code", "energy_above_hull_meV_per_atom": 0, "magnetic_order": "none"}, "notes_on_the_results": {"notes": ["The remaining notes are on the crystal's structure and ground state.", "Learned potentials relaxed some other structures of this formula and put them higher, and DFT didn't calculate them, so one may still be lower."]}, "run_times": {"this_property": ["Our DFT code, r²SCAN+rVV10 single point with Bader charges (10 atoms, 162 k-points): 31 s on 4 vCPUs (Intel Xeon)."]}}